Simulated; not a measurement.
{"formula": "C16H36Ag2N8O8", "space_group": "P-1", "property": "refractive index and optical absorption", "method": {"name": "r²SCAN+rVV10 by independent particles, moved to HSE06's gap, without excitons, local fields, phonons or spin–orbit coupling", "program": "dft", "known_error": "In our tests on 54 crystals with direct gaps over 1.2 eV, it missed the refractive index measured below the gap by 3% on average, while Abbe numbers were about a quarter too high, and absorption near the edge was often only half the measured."}, "notes": ["Local fields would lower the index and the absorption most for light polarised perpendicular to its layers. In our tests on four layered semiconductors, that index less the one within the layers was 0.2 to 0.6 too high, so a large birefringence may be half the real one, and a small one many times too small or of the wrong sign.", "The remaining notes are on the crystal's structure and ground state.", "r²SCAN+rVV10 puts Cu's and Ag's filled d levels too high, so such a compound's gap is typically 0.6 to 1.1 eV too narrow, and can close."], "values": {"refractive_index_at_long_wavelengths": 1.64, "electronic_permittivity": 2.69, "refractive_index_at_589_nm": 1.66, "refractive_index_at_589_nm_by_polarisation": {"at 23° from c": 1.62, "at 12° from b": 1.66, "at 19° from a": 1.69}, "birefringence_at_long_wavelengths": 0.06, "birefringence_at_589_nm": 0.064, "abbe_number": 57, "onset_of_direct_absorption_at_1_per_μm_eV": 5.2, "onset_above_band_gap_eV": 0.19, "onset_of_direct_absorption_at_10_per_μm_eV": 6.1, "direct_absorption_at_589_nm_per_μm": 0, "efficiency_of_an_ideal_solar_cell_0.5_μm_thick_by_direct_absorption_percent": 0.0}, "structure": {"cell": {"a": 6.529, "b": 9.091, "c": 9.974, "alpha": 74.03, "beta": 79.48, "gamma": 86.37}, "sites": [["Ag", "2i", 0.133, 0.0617, 0.3706], ["C", "2i", 0.0436, 0.7186, 0.445], ["C", "2i", 0.0645, 0.5546, 0.436], ["C", "2i", 0.1184, 0.9295, 0.8692], ["C", "2i", 0.1544, 0.6945, 0.8005], ["C", "2i", 0.273, 0.7108, 1.0091], ["C", "2i", 0.3637, 0.9089, 0.6637], ["C", "2i", 0.4817, 0.9238, 0.8737], ["C", "2i", 0.4814, 0.3113, 0.1953], ["O", "2i", 0.1355, 0.2324, 0.5137], ["O", "2i", 0.206, 0.7986, 0.4108], ["O", "2i", 0.2317, 0.3297, 0.9061], ["O", "2i", 0.4157, 0.3336, 0.6416], ["N", "2i", 0.1543, 0.863, 0.7457], ["N", "2i", 0.2773, 0.8781, 0.958], ["N", "2i", 0.3142, 0.6392, 0.8896], ["N", "2i", 0.472, 0.1427, 0.2494], ["H", "2i", 0.0019, 0.6595, 0.8639], ["H", "2i", 0.0344, 0.1063, 0.0688], ["H", "2i", 0.0091, 0.5521, 0.3392], ["H", "2i", 0.1215, 0.0542, 0.8287], ["H", "2i", 0.1189, 0.6762, 0.0697], ["H", "2i", 0.1852, 0.6445, 0.7106], ["H", "2i", 0.2283, 0.5202, 0.4249], ["H", "2i", 0.2675, 0.4316, 0.9097], ["H", "2i", 0.2997, 0.3243, 0.8108], ["H", "2i", 0.3281, 0.3019, 0.585], ["H", "2i", 0.3652, 0.0333, 0.6254], ["H", "2i", 0.3936, 0.6723, 0.0742], ["H", "2i", 0.3923, 0.8583, 0.5745], ["H", "2i", 0.3626, 0.3499, 0.1287], ["H", "2i", 0.399, 0.1168, 0.0606], ["H", "2i", 0.446, 0.7131, 0.3779], ["H", "2i", 0.4507, 0.3609, 0.2854], ["H", "2i", 0.4872, 0.0484, 0.8334]], "relaxed_in": "r²SCAN+rVV10", "starting_structure": "a measured one from the Crystallography Open Database"}, "ground_state": {"method": "r²SCAN+rVV10", "program": "dft", "energy_above_hull_meV_per_atom": 182, "magnetic_order": "none"}, "notes_on_the_results": {"notes": ["Every transition is moved up by 1.23 eV, which makes the least direct gap 5.02 eV, as in HSE06. That is also its band gap, to within 0.02 eV.", "The transition across r²SCAN+rVV10's least direct gap, at Γ, is weak: its Kane energy 2|p|²/m is 0.05 eV, as a mean over polarisations. The first transition at that point whose mean Kane energy is 1 eV or more lies 3.03 eV higher.", "Some polarisation reaches 1 per μm at 5.12 eV, and at 5.68 eV all of them do, a spread of 0.56 eV. The first polarisation lies at 31° from c and the last at 51° from c, 78° apart. In between, the strongest absorption falls back to 1.2 per μm, at 5.31 eV.", "Up to 12 eV, the mean ε₂, smoothed by 0.1 eV, has peaks of 0.65 at 6.1 eV and 1.6 at 8.3 eV.", "The onsets share the error of HSE06's gap. In our tests on crystals other than halides to which it gave 4 to 6 eV, HSE06 missed 14 measured band gaps by 0.4 eV on average, nearly always too narrow, and 28 edges of absorption by as much, either way.", "The remaining notes are on the crystal's structure and ground state.", "Its volume ends 8% smaller than in the measured structure from which it began. The calculation leaves out thermal and zero-point expansion."]}, "run_times": {"this_property": ["HSE06 single point with band energies (70 atoms, 12 k-points, bands at 7 k-points): 63 s on 16 vCPUs (AMD EPYC).", "r²SCAN+rVV10 single point with independent-particle optics, 2 runs (70 atoms, 36 k-points): 39 s (1 k-point for the optics, 99 empty bands) and 11 min (150 empty bands, k·p interpolation between the k-points) on 16 vCPUs (AMD EPYC).", "Together these used 3.3 vCPU-hours."]}}